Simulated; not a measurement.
{"formula": "Dy2O3", "space_group": "P-3m1", "property": "Seebeck coefficient against doping and temperature", "of": {"carriers": "holes"}, "method": {"name": "Boltzmann equation at a constant relaxation time, on HSE06's bands without spin–orbit coupling, as our own script fitted them to its levels and r²SCAN's", "program": "Our DFT code and BoltzTraP2 26.3.1", "known_error": "In our only tests with gaps over 1 eV in r²SCAN, on three oxides and TiCoSb, whose gaps reach 2.2 eV, it fell short of all 14 measured coefficients, typically by a third. Those tests were with spin–orbit coupling."}, "notes": ["BoltzTraP2 interpolated the bands from 181 k-points that symmetry leaves distinct, and misses further points near the edges by about 1 meV.", "Each mass is that of one parabolic band with as many holes and the same conductivity or Seebeck coefficient.", "The values without an axis are for grains of all orientations side by side.", "While one sign of carrier conducts, the coefficient depends on how the relaxation time changes with energy, and not on its length. The second set of values has scattering in proportion to the density of states, which in doped crystals missed measurements by more, nearly always falling short, and sometimes had the wrong sign.", "Doping only moves the Fermi level in the static crystal's bands, which is crude at 10²¹ per cm³. Phonon drag and polarons are left out, and whether the crystal can be so doped or so heated isn't calculated.", "The remaining notes are on the crystal's structure and ground state.", "Dy is calculated as trivalent, with its 4f electrons held in the core, so their moment and levels are left out. Its PAW file is pslibrary's, regenerated with an added f projector that was set by agreement with VASP.", "The gap in r²SCAN is usually too narrow, but the 4f levels that are left out, above all Pr's and Tb's, can really lie inside a wide gap, and make the real one narrower still."], "caution": "Some of these results are doubtful; see the notes after them.", "structure": {"cell": {"a": 3.656, "c": 5.808}, "sites": [["Dy", "2d", "1/3", "2/3", 0.2491], ["O", "1a", 0, 0, 0], ["O", "2d", "1/3", "2/3", 0.6459]], "relaxed_in": "r²SCAN", "starting_structure": "a calculated one from the Open Quantum Materials Database"}, "values": {"net_doping_per_cm3": [1e+18, 1e+19, 1e+20, 1e+21], "seebeck_coefficient_microvolt_per_K": {"300 K": [512, 318, 155, 94], "600 K": [682, 485, 301, 170], "900 K": [792, 594, 400, 232]}, "seebeck_coefficient_with_scattering_by_density_of_states_microvolt_per_K": {"300 K": [432, 239, 72, -3], "600 K": [549, 352, 164, 31], "900 K": [637, 439, 245, 84]}, "seebeck_coefficient_by_axis_microvolt_per_K": {"a": {"300 K": [523, 330, 172, 108], "600 K": [708, 511, 326, 182], "900 K": [806, 608, 413, 236]}, "c": {"300 K": [503, 308, 139, 68], "600 K": [650, 453, 269, 150], "900 K": [770, 573, 380, 224]}}, "conductivity_over_relaxation_time_1e18_per_ohm_m_s": {"300 K": [0.026, 0.25, 2.2, 16], "600 K": [0.018, 0.18, 1.7, 14], "900 K": [0.014, 0.14, 1.3, 12]}, "conductivity_over_relaxation_time_by_axis_1e18_per_ohm_m_s": {"a": {"300 K": [0.018, 0.17, 1.6, 15], "600 K": [0.015, 0.15, 1.4, 13], "900 K": [0.012, 0.12, 1.2, 11]}, "c": {"300 K": [0.042, 0.41, 3.5, 17], "600 K": [0.025, 0.25, 2.3, 15], "900 K": [0.016, 0.16, 1.6, 13]}}, "fermi_level_below_the_valence_band_top_eV": {"300 K": [-0.09, -0.02, 0.05, 0.18], "600 K": [-0.25, -0.14, -0.01, 0.14], "900 K": [-0.47, -0.29, -0.11, 0.09]}, "conductivity_mass_in_electron_masses": {"300 K": [1.1, 1.1, 1.3, 1.8], "600 K": [1.6, 1.6, 1.6, 2.1], "900 K": [2.1, 2.1, 2.1, 2.4]}, "seebeck_mass_in_electron_masses": {"300 K": [1.2, 1.2, 1.4, 3.3], "600 K": [2.1, 2.2, 2.4, 3.7], "900 K": [3.4, 3.4, 3.5, 4.2]}, "highest_power_factor_over_relaxation_time_1e10_W_per_m_K2_s": {"300 K": 14, "600 K": 40, "900 K": 64}, "doping_at_that_power_factor_per_cm3": {"300 K": 1e+21, "600 K": 1e+21, "900 K": 1e+21}, "seebeck_coefficient_at_that_power_factor_microvolt_per_K": {"300 K": 94, "600 K": 170, "900 K": 232}, "with_a_coefficient_of_at_least_100_microvolt_per_K": {"highest_power_factor_over_relaxation_time_1e10_W_per_m_K2_s": {"300 K": 12}, "doping_at_that_power_factor_per_cm3": {"300 K": 7e+20}, "seebeck_coefficient_at_that_power_factor_microvolt_per_K": {"300 K": 100}}, "gap_of_these_bands_eV": 5.75}, "ground_state": {"method": "r²SCAN", "program": "our DFT code", "energy_above_hull_meV_per_atom": 44, "magnetic_order_without_4f_moments": "none"}, "notes_on_the_results": {"notes": ["The bands are r²SCAN's, corrected by a fit to HSE06's own levels at 65 k-points. Near the edges the fit misses a point that is left out of it by about 3 meV, on average.", "The bands have a gap of 5.75 eV, against a gap of 4.73 eV in r²SCAN. The 4f electrons of Dy are held in the core. That leaves out their moments, which would scatter the carriers, and their levels, which may lie in the gap and trap them.", "Within 0.3 eV of their top, the valence bands have maxima at Γ (one valley).", "These bands leave out spin–orbit coupling, which our DFT code can't give with the PAW files that we made to hold 4f in the core. It would change the coefficient wherever it splits or moves a band's edge. In VASP's r²SCAN, the bands have a gap of 4.71 eV with it, and a gap of 4.73 eV without.", "The highest power factor is sought among the dopings of 10¹⁷ to 10²¹ per cm³ that give the coefficient the carriers' own sign, and leave the Fermi level within 0.5 eV of the gap. At 300, 600 and 900 K it is still rising at one of those limits. At 300 K its coefficient is under 100 μV/K in size, so the carriers' own conduction of heat would leave a poor thermoelectric.", "The remaining notes are on the crystal's structure and ground state.", "The crystal lies 44 meV per atom above another structure of this formula, one from the Materials Project in space group Ia-3."]}, "run_times": {"this_property": ["Our DFT code, r²SCAN single point with band energies, 4 runs (5 atoms, 196 k-points): from 7 s (bands at 17 k-points) to 9 s (bands at 111 k-points) on 4 vCPUs (AMD EPYC), summing to 32 s.", "Gaussian-process model of a hybrid's correction to the bands, 3 runs: 2 s each on 4 vCPUs (AMD EPYC), summing to 6 s.", "Our DFT code, HSE06 single point with band energies, 2 runs (5 atoms, 100 k-points, light settings): 76 s (bands at 20 k-points) and 92 s (bands at 28 k-points) on 16 vCPUs (AMD EPYC).", "BoltzTraP2, band interpolation and Boltzmann transport (5 atoms, 8 bands, 181 irreducible k-points): 9 s on 4 vCPUs (AMD EPYC).", "BoltzTraP2, band interpolation and search for valleys (5 atoms, 8 bands, 181 irreducible k-points): 3 s on 4 vCPUs (AMD EPYC).", "Together these used 48 vCPU-minutes."]}}